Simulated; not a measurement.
{"material": "amorphous Al₅₄La₄₆ oxynitride with 20% N", "family": "amorphous high-κ oxides", "design": {"base": "Al", "second": "La", "second_percent": 46, "third": null, "third_percent": 0, "fourth": null, "fourth_percent": 0, "nitrogen": 20}, "nominal_atomic_percent": {"Al": 22.85, "La": 19.46, "N": 11.54, "O": 46.15}, "method": "One cell of this glass, which learned potentials quenched from the melt and DFT then relaxed. One cell's values scatter about the glass's. Springs kept the hot anions from pairing. So fast a quench leaves more disorder than a real glass has, and the composition may really crystallise or unmix. VASP then calculated the cells in r²SCAN+rVV10 at one k-point, without spin. A cell counts as relaxed if no force is over 0.15 eV/Å. A learned potential proposes how the ions follow a strain or a field, and directions in which it slides are pinned. That can leave one cell's modulus a fifth too high. The moduli are Voigt's averages, an upper bound. Neighbours are counted within 1.32 times the cation's usual distance to its three nearest anions, and their means are over the cations. The mean bond length averages each kind of bond's median. The formation energy is from the elements' crystals and molecules, whose runs had their own cutoff and k-meshes, with no correction. The electrons' responses are plain r²SCAN's. The spectrum is of independent electrons on a finer mesh, with the empty bands raised by HSE06's shift. Tauc's line is fitted where α is 30,000 to 200,000 per cm, and no gap is given where it ends well below the cells' lowest transitions. The index is at 633 nm, from ε∞ in a finite field, with that spectrum's dispersion.", "check_against_measurements": {"summary": "Against measurements on dense films and bulk glasses of oxides and oxynitrides, this method's mean error, and its root-mean-square error in a change, were: density 1% low and 5% (45 cases); Young's modulus 18% low and 21% (29 cases); index 1% high and 3% (34 cases); dielectric constant κ 3% low and 37% (76 cases); Tauc gap 13% low and 23% (31 cases, and 1 with no value). Over amorphous materials of all sorts, they were 1% high and 2% for 50 bond lengths, and 1% high and 13% for 53 coordination numbers. No formation energy or thermal conductivity was compared.", "properties": {"density": {"bar": "met", "least_change_taken_as_resolved": "12%"}, "Young's modulus": {"bar": "missed, with an error in a change of 21% (23% among films), against a bar of 11% and 64% for predicting no change", "least_change_taken_as_resolved": "26%"}, "refractive index": {"bar": "missed, with an error in a change of 4.1% among films, against a bar of 3.5% and 19% for predicting no change", "least_change_taken_as_resolved": "7%"}, "dielectric constant κ": {"bar": "missed, with an error in a change of 37% (45% among films), against a bar of 15% and 90% for predicting no change", "least_change_taken_as_resolved": "57%"}, "Tauc gap": {"bar": "missed, with an error in a change of 23%, against a bar of 9% and 39% for predicting no change", "least_change_taken_as_resolved": "26%"}, "mean bond length": {"bar": "missed, with an error in a change of 2.7% among films, against a bar of 2% and 22% for predicting no change", "least_change_taken_as_resolved": "4%"}, "mean coordination number": {"bar": "missed, with an error in a change of 13% (15% among films), against a bar of 10% and 69% for predicting no change", "least_change_taken_as_resolved": "17%"}}}, "known_limit": "In the comparison with measurements, five of nine films with much La or Zr had a calculated κ of 1.6 to 1.8 times the measured one, though two of LaLuO₃ had a third too little. So a rise in κ that comes from adding either may not be real.", "atoms_in_the_cell": {"Al": 22, "La": 19, "N": 11, "O": 45}, "density_g_per_cm3": 4.943, "youngs_modulus_gpa": 93.717, "mean_coordination": 5.293, "mean_bond_length_angstrom": 2.217, "formation_energy_ev_per_atom": -3.029, "bulk_modulus_gpa": 86.187, "shear_modulus_gpa": 35.532, "failures": [], "structure_from_the_learned_potential": {"cubic_cell_side_angstrom": 11.132, "positions_angstrom": {"Al": [[10.504, 4.46, 9.605], [2.142, 5.75, 0.038], [5.915, 2.852, 6.991], [1.63, 5.842, 6.192], [8.532, 8.126, 2.326], [5.7, 7.786, 2.48], [2.538, 7.272, 8.621], [10.63, 1.786, 8.874], [0.942, 2.979, 4.344], [3.608, 8.345, 6.19], [6.614, 1.029, 4.687], [10.808, 9.129, 4.53], [0.824, 11.094, 2.592], [4.837, 7.836, 10.501], [4.827, 10.389, 4.234], [6.496, 2.853, 1.162], [3.878, 2.471, 4.777], [3.84, 1.667, 2.394], [4.599, 6.418, 4.906], [2.154, 0.024, 5.492], [7.639, 9.01, 9.451], [7.216, 5.328, 3.73]], "La": [[7.706, 2.217, 9.569], [9.74, 0.57, 5.993], [0.1, 7.895, 0.112], [5.868, 10.701, 0.875], [4.302, 2.983, 9.983], [6.242, 6.355, 7.64], [9.084, 2.617, 2.91], [7.639, 8.617, 5.298], [7.645, 6.008, 0.06], [10.038, 7.605, 7.82], [2.509, 8.3, 2.974], [0.968, 2.464, 0.548], [10.99, 5.837, 3.174], [9.249, 4.366, 6.491], [5.368, 10.388, 7.98], [2.008, 2.825, 7.355], [1.88, 10.626, 8.946], [4.424, 4.882, 1.968], [9.395, 10.902, 0.403]], "N": [[6.502, 7.525, 9.689], [4.868, 1.977, 0.925], [10.08, 2.857, 10.437], [5.023, 9.44, 2.739], [3.582, 8.648, 7.953], [1.68, 6.599, 1.577], [2.881, 6.885, 5.374], [4.851, 1.109, 3.923], [0.722, 10.649, 4.411], [6.838, 4.148, 2.356], [7.255, 7.138, 3.188]], "O": [[6.807, 4.085, 7.861], [8.186, 6.598, 6.568], [8.17, 0.79, 3.942], [7.715, 1.577, 0.928], [7.423, 9.149, 7.67], [6.431, 3.903, 10.789], [11.061, 0.37, 10.015], [6.146, 10.579, 5.468], [0.425, 3.529, 2.747], [7.826, 9.266, 1.2], [8.876, 4.786, 4.194], [4.304, 3.125, 6.325], [0.565, 7.73, 4.07], [9.094, 1.636, 7.942], [0.471, 0.975, 7.513], [2.307, 0.851, 2.107], [2.923, 4.204, 0.258], [0.609, 5.433, 10.382], [9.987, 9.25, 6.113], [5.58, 1.68, 8.344], [1.542, 4.281, 5.345], [9.316, 8.718, 9.937], [9.179, 5.579, 9.25], [9.345, 9.034, 3.56], [5.881, 5.232, 4.968], [7.231, 10.716, 9.914], [0.683, 9.652, 1.538], [2.189, 1.787, 5.0], [4.499, 9.582, 10.512], [2.315, 5.675, 7.837], [3.322, 6.798, 10.191], [3.366, 9.814, 5.094], [5.331, 7.82, 5.796], [4.415, 6.77, 3.214], [9.547, 6.911, 1.476], [2.344, 1.882, 9.614], [1.017, 8.163, 9.02], [2.953, 0.322, 7.073], [10.67, 1.008, 1.946], [10.484, 2.535, 5.03], [7.044, 2.244, 5.836], [11.042, 3.569, 8.117], [5.384, 7.039, 0.888], [10.997, 6.08, 6.361], [3.462, 3.242, 3.246]]}}, "structure_relaxed_by_dft": {"cubic_cell_side_angstrom": 11.132, "positions_angstrom": {"Al": [[10.533, 4.433, 9.619], [2.158, 5.761, 0.081], [5.915, 2.856, 7.004], [1.633, 5.824, 6.203], [8.52, 8.085, 2.31], [5.687, 7.792, 2.461], [2.533, 7.247, 8.613], [10.654, 1.778, 8.873], [0.931, 2.979, 4.373], [3.611, 8.34, 6.171], [6.611, 1.045, 4.709], [10.809, 9.143, 4.516], [0.83, 11.104, 2.58], [4.801, 7.869, 10.456], [4.826, 10.402, 4.251], [6.526, 2.834, 1.168], [3.874, 2.486, 4.772], [3.851, 1.656, 2.393], [4.58, 6.416, 4.864], [2.14, 0.028, 5.499], [7.641, 9.03, 9.417], [7.234, 5.313, 3.739]], "La": [[7.718, 2.233, 9.581], [9.714, 0.577, 6.018], [0.095, 7.879, 0.108], [5.875, 10.684, 0.859], [4.294, 2.956, 10.018], [6.17, 6.388, 7.59], [9.083, 2.616, 2.947], [7.624, 8.651, 5.268], [7.656, 6.085, 11.088], [10.021, 7.633, 7.791], [2.493, 8.315, 2.973], [0.981, 2.542, 0.594], [10.972, 5.861, 3.204], [9.226, 4.371, 6.538], [5.362, 10.387, 7.98], [2.025, 2.814, 7.364], [1.874, 10.613, 8.976], [4.53, 4.861, 1.986], [9.423, 10.913, 0.405]], "N": [[6.461, 7.579, 9.625], [4.899, 1.965, 0.935], [10.105, 2.823, 10.46], [5.07, 9.462, 2.753], [3.636, 8.576, 7.948], [1.629, 6.644, 1.587], [2.887, 6.868, 5.384], [4.856, 1.118, 3.935], [0.726, 10.652, 4.392], [6.892, 4.064, 2.413], [7.23, 7.108, 3.165]], "O": [[6.757, 4.127, 7.87], [8.148, 6.618, 6.552], [8.173, 0.755, 3.984], [7.734, 1.557, 0.92], [7.462, 9.202, 7.64], [6.43, 3.927, 10.833], [11.009, 0.287, 9.941], [6.127, 10.605, 5.506], [0.405, 3.553, 2.785], [7.84, 9.234, 1.177], [8.885, 4.801, 4.226], [4.307, 3.109, 6.331], [0.587, 7.735, 4.125], [9.103, 1.713, 7.938], [0.474, 0.959, 7.502], [2.314, 0.851, 2.094], [2.972, 4.235, 0.312], [0.634, 5.378, 10.429], [9.984, 9.269, 6.09], [5.6, 1.684, 8.357], [1.562, 4.267, 5.361], [9.282, 8.626, 9.924], [9.199, 5.526, 9.216], [9.361, 8.973, 3.538], [5.842, 5.215, 4.906], [7.248, 10.721, 9.909], [0.649, 9.667, 1.518], [2.191, 1.787, 5.006], [4.454, 9.625, 10.478], [2.331, 5.644, 7.848], [3.287, 6.826, 10.21], [3.361, 9.82, 5.099], [5.328, 7.837, 5.723], [4.385, 6.786, 3.174], [9.528, 6.871, 1.449], [2.302, 1.901, 9.652], [1.015, 8.158, 8.984], [2.944, 0.29, 7.095], [10.681, 1.027, 1.949], [10.478, 2.538, 5.06], [7.06, 2.266, 5.849], [11.073, 3.545, 8.143], [5.385, 7.096, 0.847], [10.999, 6.056, 6.394], [3.469, 3.24, 3.228]]}}, "run_times": ["melt and quench on the learned potential PET-MAD-S 1.6 (with VASP's single points, to correct its pressure), 6 runs (97 to 104 atoms): 8,127 to 8,889 s each on 4 vCPUs (AMD EPYC).", "r²SCAN+rVV10 relaxation in VASP, 6 runs (97 to 104 atoms): 330 to 953 s each on 16 vCPUs (AMD EPYC, Intel Xeon).", "r²SCAN response to a field in VASP, 4 runs (97 to 104 atoms): 1,661 to 3,128 s each on 16 vCPUs (AMD EPYC, Intel Xeon).", "r²SCAN+rVV10 force constants in VASP, 4 runs (97 to 104 atoms): 746 to 1,619 s each on 16 vCPUs (AMD EPYC, Intel Xeon).", "r²SCAN+rVV10 elastic constants in VASP, 6 runs (97 to 104 atoms): 983 to 2,193 s each on 16 vCPUs (AMD EPYC, Intel Xeon).", "HSE06 levels in VASP, 4 runs (97 to 104 atoms): 341 to 421 s each on 16 vCPUs (AMD EPYC, Intel Xeon).", "r²SCAN optical spectrum in VASP, 4 runs (97 to 104 atoms): 833 to 1,389 s each on 16 vCPUs (AMD EPYC, Intel Xeon)."]}